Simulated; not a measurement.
{"formula": "C14H10O6U", "space_group": "C2/m", "property": "magnetic ground state among collinear orders", "method": {"name": "r²SCAN+rVV10", "program": "dft", "known_error": "On compounds of Ce, Yb and the actinides in our tests, it told rightly whether a magnet has a net moment or is an antiferromagnet in 29 of 41, and gave moments to 30 of 43 that have no magnetic order."}, "notes": ["The values leave out spin–orbit coupling.", "The gap in r²SCAN+rVV10 is typically 20 to 30% too narrow, by our tests.", "With spin–orbit coupling a gap in r²SCAN+rVV10 is usually too narrow, so it needn't be nearer the real one than the gap without."], "caution": "Some of these results are doubtful; see the notes after them.", "values": {"magnetic_order": "none", "kind_of_order_is_decided_in_this_method": true, "net_moment_μB_per_formula_unit": 0.0}, "structure": {"cell": {"a": 7.046, "b": 17.527, "c": 5.348, "beta": 98.43}, "sites": [["U", "2a", 0, 0, 0], ["H", "4h", 0, 0.431, 0.5], ["H", "8j", 0.1347, 0.2186, 0.8842], ["H", "8j", 0.1372, 0.3608, 0.8844], ["C", "4h", 0, 0.1262, 0.5], ["C", "4h", 0, 0.2105, 0.5], ["C", "4h", 0, 0.3692, 0.5], ["C", "8j", 0.0762, 0.2504, 0.7173], ["C", "8j", 0.0772, 0.3295, 0.7167], ["O", "4i", 0.2492, 0, 0.1166], ["O", "8j", 0.0492, 0.0914, 0.707]], "relaxed_in": "r²SCAN+rVV10", "starting_structure": "a measured one from the Crystallography Open Database"}, "ground_state": {"method": "r²SCAN+rVV10", "program": "dft", "energy_above_hull_meV_per_atom": 181}, "notes_on_the_results": {"notes": ["Its volume ends 7% smaller and its cell's a ends 8% shorter than in the measured structure from which it began. The calculation leaves out thermal and zero-point expansion.", "No moments survive from a start with parallel spins."]}}